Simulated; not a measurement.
{"formula": "SrCoB", "space_group": "P4/nmm", "property": "electric field gradients and quadrupole couplings", "method": {"name": "r²SCAN+rVV10", "program": "dft", "known_error": "In our tests on 74 crystals, 83 quadrupole couplings of various elements lay typically 10% from the measured ones, and within 25% four times in five, though small ones can be far off."}, "notes": ["The gradients are for atoms at rest. Vzz is the tensor's principal value of largest size. A coupling is the size of eQVzz/h, for the isotope's tabulated quadrupole moment Q (Stone, IAEA, INDC(NDS)-0833, 2021).", "The remaining notes are on the crystal's structure and ground state.", "r²SCAN puts the magnetic metals Cr, Fe and Co too low in energy beside many of their compounds, so one that has been made can seem unstable, most of all where that element is among its competing phases."], "caution": "Some of these results are doubtful; see the notes after them.", "structure": {"origin_choice": 2, "cell": {"a": 3.618, "c": 8.784}, "sites": [["Sr", "2c", 0.25, 0.25, 0.2866], ["Co", "2a", 0.75, 0.25, 0], ["B", "2c", 0.25, 0.25, 0.9104]], "relaxed_in": "r²SCAN+rVV10", "starting_structure": "a calculated one, made by putting other elements into a structure from the Materials Project or the Crystallography Open Database and relaxing it with the learned potential PET-OMat"}, "values": {"sites": {"Sr": {"Vzz_1e21_V_per_m2": -9.06, "asymmetry": 0.0, "isotope": "87Sr", "quadrupole_coupling_size_MHz": 66.8, "highest_NQR_line_MHz": 11.1}, "Co": {"Vzz_1e21_V_per_m2": 2.09, "asymmetry": 0.0, "isotope": "59Co", "quadrupole_coupling_size_MHz": 21.2, "highest_NQR_line_MHz": 4.55}, "B": {"Vzz_1e21_V_per_m2": 0.87, "asymmetry": 0.0, "Vzz_axis": "along c", "isotope": "11B", "quadrupole_coupling_size_MHz": 0.855, "highest_NQR_line_MHz": 0.428}}}, "ground_state": {"method": "r²SCAN+rVV10", "program": "dft", "energy_above_hull_meV_per_atom": 14, "magnetic_order": "none"}, "notes_on_the_results": {"notes": ["By Löwdin's projections, B's p orbital along the axis of Vzz holds 0.86 electrons, and the two across it 0.90 each on average. These counts move charge from anions to cations, so they compare only between sites with like neighbours, and to about 0.03 electron. In our tests an imbalance of under 0.2 electron followed the gradient poorly.", "At Sr and Co, a coarser mesh of k-points may change the gradient by up to a quarter, or by 0.04 × 10²¹ V/m² where it is small."]}, "run_times": {"this_property": ["r²SCAN+rVV10 single point with electric field gradients (6 atoms, 3,468 k-points): 10 s on 16 vCPUs (AMD EPYC).", "r²SCAN+rVV10 single point with electric field gradients (6 atoms, 1,620 k-points): 17 s on 4 vCPUs (AMD EPYC).", "r²SCAN+rVV10 single point (6 atoms, 768 k-points): 14 s on 4 vCPUs (AMD EPYC).", "Together these used 4.7 vCPU-minutes."]}}